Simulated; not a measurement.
{"formula": "CoPtF6", "space_group": "R-3", "property": "surface energy and band edges", "of": {"face": "(0 1 -1 2)", "termination": "F, with 2 F at 1.24 Å beneath it as cut"}, "method": {"name": "r²SCAN+U (U = 2.3 eV on Co) on a slab, with HSE06 for the band edges that are marked so", "program": "dft", "known_error": "Magnets with a gap are untested, and on ten faces of other crystals ionisation energies were on average 0.8 eV too low in r²SCAN and 0.4 eV off in HSE06, and up to 1.7 and 1.1 too low. No slab in those tests had a U."}, "notes": ["Those differ slightly, which adds to the error of any difference between the runs, and can by itself fail a check.", "The slab was started in the crystal's magnetic order, and no other was tried at the face.", "The band edges are the crystal's own, and leave out the face's states in the gap.", "The moments are sizes, for each element's outermost atoms, however deep those lie. Each is within a sphere whose radius is about 0.4 of its atom's shortest bond, so a change in that bond at the face changes the value by that alone.", "The cut parts a slightly buckled plane of atoms, and a face that ends in the whole plane can have very different values.", "The cut breaks 7.4 Co–F (2.02 Å) bonds per nm², for the two new faces together.", "In the slab's middle, the orbitals that have a U started from the crystal's own filling. Near its faces they went on from a thinner slab's, which had started from that too. The free atoms were slightly shaken. The outer ions' other fillings weren't searched, and one may lie lower.", "The slab is bare and stoichiometric. A learned potential (PET-OMat) chose its cut and starting positions, from which r²SCAN+U relaxed it, with its middle held. A reconstruction may have been missed.", "The values leave out spin–orbit coupling.", "The remaining notes are on the crystal's structure and ground state.", "In our tests on five chlorides and bromides, the gap in r²SCAN with a U was up to 1.5 eV too narrow. We have tested no fluoride, whose gap may be several eV too narrow.", "r²SCAN+U can choose the wrong magnetic order, or give one to a crystal that really has none."], "caution": "Some of these results are doubtful; see the notes after them.", "structure": {"cell": {"a": 4.997, "c": 13.691}, "sites": [["Co", "3a", 0, 0, 0], ["Pt", "3b", 0, 0, 0.5], ["F", "18f", 0.0087, 0.3542, 0.2487]], "relaxed_in": "r²SCAN+U (U = 2.3 eV on Co)", "starting_structure": "a measured one from the Crystallography Open Database", "slab": {"atoms": 40, "thickness_A": 18.3, "surface_cell": {"a": 5.0, "b": 5.4, "gamma": 90.0}}}, "values": {"surface_energy_J_per_m2": 0.47, "ionisation_energy_eV": 8.6, "electron_affinity_eV": 6.11, "ionisation_energy_hse06_eV": 9.16, "electron_affinity_hse06_eV": 5.67, "gap_at_face_eV": 2.31, "empty_surface_states_below_conduction_bottom_eV": 0.18, "tensile_surface_stress_averaged_over_directions_N_per_m": 0.5, "outer_atoms_move_out_from_slab_middle_A": {"F": 0.02}, "moment_within_spheres_of_topmost_atoms_μB": {"Co": 2.6}, "their_moment_within_spheres_in_the_crystal_μB": {"Co": 2.64}}, "ground_state": {"method": "r²SCAN+U", "program": "dft", "energy_above_hull_meV_per_atom": 0, "magnetic_order": "ferromagnetic"}, "notes_on_the_results": {"notes": ["In HSE06 the crystal and the slab may have their open shells in different states, so its band edges are less sure."]}, "run_times": {"this_property": ["The learned potential PET-OMat, first guess at the structure, which DFT may not use (8 atoms): 11 s on 4 vCPUs (AMD EPYC).", "The learned potential PET-OMat, screening and relaxations of candidate slabs, 3 runs (at most 96 atoms): from 66 s (1 face) to 7.2 min (14 faces) on 16 vCPUs, summing to 9.6 min.", "r²SCAN+U relaxation in a fixed cell, 8 runs (spin-polarised): from 16 s (8 atoms, 140 k-points, 5 steps) to 11 min (64 atoms, 8 k-points, cell with vacuum, 15 steps) on 16 vCPUs (AMD EPYC), summing to 25 min.", "r²SCAN+U single point, 2 runs (8 atoms, spin-polarised): 21 s (140 k-points) and 38 s (170 k-points) on 4 vCPUs (AMD EPYC).", "r²SCAN+U single point, 9 runs (spin-polarised): from 13 s (16 atoms, 90 k-points) to 6.8 min (64 atoms, 44 k-points, cell with vacuum) on 16 vCPUs (AMD EPYC), summing to 14 min.", "r²SCAN+U single point with band energies, 2 runs (spin-polarised, cell with vacuum): 2.1 min (40 atoms, 20 k-points, bands at 38 k-points) and 5.2 min (80 atoms, 15 k-points, bands at 29 k-points) on 16 vCPUs (AMD EPYC).", "r²SCAN+U single point with band energies (8 atoms, 81 k-points, bands at 1 k-point, spin-polarised): 9 s on 4 vCPUs (AMD EPYC).", "HSE06 single point with band energies (8 atoms, 81 k-points, bands at 2 k-points, spin-polarised): 19 s on 16 vCPUs (AMD EPYC).", "HSE06 single point, 2 runs (spin-polarised, cell with vacuum): 9.4 min (24 atoms, 9 k-points) and 85 min (48 atoms, 6 k-points) on 16 vCPUs (AMD EPYC).", "r²SCAN+U relaxation in a fixed cell (48 atoms, 8 k-points, spin-polarised, cell with vacuum, 6 steps): 27 min on 16 vCPUs (AMD EPYC).", "Together these used 48 vCPU-hours.", "These runs were for 3 cuts of its faces together."]}}